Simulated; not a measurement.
{"formula": "K3Nb2AsSe11", "space_group": "Cc", "property": "an insulator's quasiparticle gap, as photoemission measures it", "method": {"name": "G₀W₀, starting from the crystal as relaxed in r²SCAN+rVV10", "program": "dft", "settings": {"start": "PBE"}, "as_run": ["G₀W₀ from PBE, by the DFT code, on the structure that r²SCAN+rVV10 relaxed in the DFT code, with the screening's full dependence on frequency and without spin–orbit coupling or phonons."], "by_quantity": ["band gap, least direct gap: G₀W₀ from PBE"], "in_general": "One step of many-body perturbation theory corrects a starting functional's band edges for screened exchange and correlation. Excitons, phonons and spin–orbit coupling, which usually lower absorption edges, are left out. Started from r²SCAN it averaged 0.1 eV above 24 simple solids' measured gaps, and started from HSE06 0.3, scattering by 0.2. From r²SCAN, shallow filled d levels left gaps too narrow, by 1.4 eV in CuCl and 0.5 in ZnO, probably partly because our basis is incomplete. The DFT code calculates the quasiparticle levels. Our own scripts extrapolate them in plane waves and k-points, interpolate the corrections onto the crystal's denser bands, and for heavy atoms may estimate spin–orbit coupling from its effect in r²SCAN.", "caveats": ["One step of GW depends on its start. From PBE it usually leaves gaps too narrow, most with shallow filled d levels, or where it more than doubles PBE's gap."]}, "notes": ["G₀W₀ from PBE, by the DFT code, on the structure that r²SCAN+rVV10 relaxed in the DFT code, with the screening's full dependence on frequency and without spin–orbit coupling or phonons."], "caution": "Some of these results are doubtful; see the notes after them.", "values": {"band_gap_by_G₀W₀_from_PBE_in_eV": 2.11, "least_direct_gap_by_G₀W₀_from_PBE_in_eV": 2.16, "excess_of_the_least_direct_gap_over_the_band_gap_by_G₀W₀_from_PBE_in_eV": 0.05}, "structure": {"cell": {"a": 14.928, "b": 12.868, "c": 9.944, "beta": 100.68}, "sites": [["K", "4a", 0, 0.0687, 0], ["K", "4a", 0.1174, 0.4192, 0.7527], ["K", "4a", 0.2453, 0.0758, 0.6643], ["Nb", "4a", 0.1996, 0.2265, 0.2715], ["Nb", "4a", 0.3851, 0.2927, 0.0865], ["As", "4a", 0.4619, 0.1501, 0.8164], ["Se", "4a", 0.0391, 0.1704, 0.6717], ["Se", "4a", 0.0881, 0.3115, 0.0707], ["Se", "4a", 0.1184, 0.3494, 0.4265], ["Se", "4a", 0.127, 0.0751, 0.3305], ["Se", "4a", 0.2031, 0.2017, 0.0107], ["Se", "4a", 0.2995, 0.4658, 0.0251], ["Se", "4a", 0.3088, 0.4064, 0.2503], ["Se", "4a", 0.3334, 0.2465, 0.4824], ["Se", "4a", 0.3695, 0.1548, 0.293], ["Se", "4a", 0.393, 0.3168, 0.8251], ["Se", "4a", 0.3957, 0.0916, 0.0096]], "relaxed_in": "r²SCAN+rVV10", "starting_structure": "a measured one from the Crystallography Open Database"}, "notes_on_the_results": {"notes": ["Band gap by G₀W₀: 2.11 eV, indirect, from a point near k = (0.4, 0, 0.38) to the zone-boundary point k = (1, 0, −0.5). At their nearest, the two edges' k-points lie 0.28 Å⁻¹ apart. The least direct gap is 2.16 eV, at a point near k = (0.76, 0.06, −0.59). Other k-points, in another valley or along a flat band, lie so near an edge in energy that whether the gap is direct is too close to tell. Taken at face value, the valence band is 0.02 eV lower at the zone-boundary point k = (1, 0, 0) than at a point near k = (0.4, 0, 0.38), and the conduction band is 0.04 eV higher at a point near k = (0.1, 0.5, −0.43) than at the zone-boundary point k = (1, 0, −0.5). In r²SCAN+rVV10 the valence-band top is at a point near k = (0, 0.6, 0), where G₀W₀'s band is too near its own top to tell which is higher. Here k is in the reciprocal axes of the conventional cell.", "In PBE, G₀W₀'s two edge states lie 1.23 eV apart. With bare exact exchange in place of PBE's exchange and correlation they would lie 7.2 eV apart, so screening takes back 5.1 eV. The quasiparticles' weights Z are 0.73 at the top and 0.74 at the bottom.", "Convergence: 8 k-points, with the screening and the empty bands cut off at 100 eV, give an unconverged 2.09 eV. Extrapolating the mesh, from 2 and 8 points, changes that by +0.01 eV. Extrapolating the basis, by runs with harder PAW files and cutoffs of up to 260 eV on a coarser mesh, and by a remainder that is fitted to higher cutoffs in small cells, changes it by +0.01 eV. An edge lies between the mesh's points, where the correction is interpolated. The numerical error is about ±0.06 eV, mostly from the basis.", "Spin–orbit coupling narrows r²SCAN's gap by 0.03 eV."], "on_the_method": {"caveats": ["An edge lies between the mesh's points, where the correction is interpolated. The numerical error is about ±0.06 eV, mostly from the basis."], "uncertainty_of_the_calculation": {"band gap": "0.06 eV"}}}, "run_times": {"this_calculation": ["G₀W₀@PBE quasiparticle energies with their ground state, 3 runs (34 atoms): from 1.9 min (1 k-point, 2,375 bands, 100 eV screening cutoff) to 7.5 min (2 k-points, 2,375 bands, 100 eV screening cutoff) on 16 vCPUs (AMD EPYC), summing to 13 min.", "G₀W₀@PBE quasiparticle energies with their ground state, 3 runs (34 atoms): from 5.0 min (1 k-point, 4,761 bands, 165 eV screening cutoff) to 47 min (1 k-point, 9,179 bands, 260 eV screening cutoff) on 60 vCPUs (AMD EPYC), summing to 74 min.", "r²SCAN single point (34 atoms, 12 k-points): 25 s on 4 vCPUs (AMD EPYC).", "r²SCAN single point (34 atoms, 45 k-points): 68 s on 16 vCPUs (Intel Xeon).", "r²SCAN single point with band energies, 4 runs (34 atoms, 12 k-points): from 13 s (bands at 3 k-points) to 2.0 min (bands at 45 k-points) on 16 vCPUs, summing to 4.4 min.", "r²SCAN+SOC single point with band energies (34 atoms, 12 k-points, with a search for the band edges over many further k-points): 1.8 min on 16 vCPUs (AMD EPYC).", "Together these used 80 vCPU-hours."]}}